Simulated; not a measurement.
{"material": "amorphous Si₆₃Al₃₇ oxide", "family": "silicate glasses and oxynitrides", "design": {"base": "Si", "second": "Al", "second_percent": 37, "third": null, "third_percent": 0, "fourth": null, "fourth_percent": 0, "nitrogen": 0}, "nominal_atomic_percent": {"Al": 13.14, "O": 64.48, "Si": 22.38}, "method": "The learned potential PET-MAD-S 1.6 cooled 6 melts of about 101 atoms (starting temperature 4000 to 4500 K) at 88 to 99 K/ps, with its pressure corrected to DFT's, to 45% of their starting temperature, and then to 300 K in a few ps. r²SCAN+rVV10 then relaxed each glass's atoms and volume at 0 K. Springs kept the hot anions from pairing. So fast a quench leaves more disorder than a real glass has, and the composition may really crystallise or unmix. VASP then calculated the cells in r²SCAN+rVV10 at one k-point, without spin. A cell counts as relaxed if no force is over 0.15 eV/Å. A learned potential proposes how the ions follow a strain or a field, and directions in which it slides are pinned. That can leave one cell's modulus a fifth too high. The moduli are Voigt's averages, an upper bound. Neighbours are counted within 1.32 times the cation's usual distance to its three nearest anions, and their means are over the cations. The mean bond length averages each kind of bond's median. The formation energy is from the elements' crystals and molecules, whose runs had their own cutoff and k-meshes, with no correction. The electrons' responses are plain r²SCAN's. The spectrum is of independent electrons on a finer mesh, with the empty bands raised by HSE06's shift. Tauc's line is fitted where α is 30,000 to 200,000 per cm, and no gap is given where it ends well below the cells' lowest transitions. The index is at 633 nm, from ε∞ in a finite field, with that spectrum's dispersion.", "check_against_measurements": {"summary": "Against measurements on dense films and bulk glasses of oxides and oxynitrides, this method's mean error, and its root-mean-square error in a change, were: density 1% low and 5% (45 cases); Young's modulus 18% low and 21% (29 cases); index 1% high and 3% (34 cases); dielectric constant κ 3% low and 37% (76 cases); Tauc gap 13% low and 23% (31 cases, and 1 with no value). Over amorphous materials of all sorts, they were 1% high and 2% for 50 bond lengths, and 1% high and 13% for 53 coordination numbers. No formation energy or thermal conductivity was compared.", "properties": {"density": {"bar": "met", "least_change_taken_as_resolved": "12%"}, "Young's modulus": {"bar": "missed, with an error in a change of 21% (23% among films), against a bar of 11% and 64% for predicting no change", "least_change_taken_as_resolved": "26%"}, "refractive index": {"bar": "missed, with an error in a change of 4.1% among films, against a bar of 3.5% and 19% for predicting no change", "least_change_taken_as_resolved": "7%"}, "dielectric constant κ": {"bar": "missed, with an error in a change of 37% (45% among films), against a bar of 15% and 90% for predicting no change", "least_change_taken_as_resolved": "45%"}, "Tauc gap": {"bar": "missed, with an error in a change of 23%, against a bar of 9% and 39% for predicting no change", "least_change_taken_as_resolved": "26%"}, "mean bond length": {"bar": "missed, with an error in a change of 2.7% among films, against a bar of 2% and 22% for predicting no change", "least_change_taken_as_resolved": "4%"}, "mean coordination number": {"bar": "missed, with an error in a change of 13% (15% among films), against a bar of 10% and 69% for predicting no change", "least_change_taken_as_resolved": "17%"}}}, "density_g_per_cm3": {"mean": 2.356, "standard_error": 0.043, "cells": 6}, "youngs_modulus_gpa": {"mean": 79.942, "standard_error": 2.622, "cells": 6}, "refractive_index": {"mean": 1.513, "standard_error": 0.011, "cells": 4}, "static_dielectric_constant": {"mean": 4.784, "standard_error": 0.107, "cells": 4}, "tauc_gap_ev": {"mean": 6.474, "standard_error": 0.139, "cells": 4}, "mean_coordination": {"mean": 4.079, "standard_error": 0.026, "cells": 6}, "mean_bond_length_angstrom": {"mean": 1.681, "standard_error": 0.004, "cells": 6}, "formation_energy_ev_per_atom": {"mean": -3.004, "standard_error": 0.006, "cells": 6}, "reuss_lower_bound_on_youngs_modulus_gpa": 73.903, "neighbours": {"Al": {"O": {"number": 4.2, "median_distance_angstrom": 1.784}}, "O": {"Al": {"number": 0.862, "median_distance_angstrom": 1.784}, "Si": {"number": 1.387, "median_distance_angstrom": 1.616}}, "Si": {"O": {"number": 4.007, "median_distance_angstrom": 1.616}}}, "spectrum": {"note": "Near and below the gap it includes the defect states that so fast a quench leaves.", "photon_energy_ev": [5.5, 6.0, 6.5, 7.0, 7.5, 8.0, 8.5, 9.0, 9.5], "epsilon_2": [0.001, 0.007, 0.024, 0.081, 0.144, 0.265, 0.399, 0.601, 0.81]}, "notes_on_the_results": {"remarks": ["HSE06's highest filled and lowest empty levels at Γ, which may be a defect's, lie 5.69, 6.00, 5.40, 5.63 eV apart in the cells. It puts the six levels on each side of the gap 1.14 eV further apart, on average, than r²SCAN does.", "Tauc's line is fitted to the cells' mean r²SCAN spectrum of independent electrons, raised by that much, where α is 30,000 to 200,000 cm⁻¹. α first reaches 10,000 cm⁻¹ at 6.75 eV and 100,000 cm⁻¹ at 8.60 eV.", "The cells' own indices are 1.486, 1.507, 1.541, 1.519, and those cells' mean density is 2.406 g/cm³."]}, "run_times": ["melt and quench on the learned potential PET-MAD-S 1.6 (with VASP's single points, to correct its pressure), 5 runs (96 to 104 atoms): 5,794 to 7,646 s each on 4 vCPUs (AMD EPYC).", "r²SCAN+rVV10 relaxation in VASP, 6 runs (96 to 104 atoms): 206 to 444 s each on 16 vCPUs (AMD EPYC, Intel Xeon).", "r²SCAN response to a field in VASP, 4 runs (96 to 104 atoms): 847 to 1,836 s each on 16 vCPUs (AMD EPYC, Intel Xeon).", "r²SCAN+rVV10 force constants in VASP, 4 runs (96 to 104 atoms): 423 to 668 s each on 16 vCPUs (AMD EPYC, Intel Xeon).", "r²SCAN+rVV10 elastic constants in VASP, 6 runs (96 to 104 atoms): 647 to 1,533 s each on 16 vCPUs (AMD EPYC, Intel Xeon).", "HSE06 levels in VASP, 4 runs (96 to 104 atoms): 106 to 157 s each on 16 vCPUs (AMD EPYC, Intel Xeon).", "r²SCAN optical spectrum in VASP, 4 runs (96 to 104 atoms): 312 to 807 s each on 16 vCPUs (AMD EPYC, Intel Xeon).", "r²SCAN response to a field in VASP (again, by damped steps, as the Born charges had missed their sum rule), 2 runs (96 to 101 atoms): 926 to 1,454 s each on 16 vCPUs (AMD EPYC, Intel Xeon).", "melt and quench on the learned potential PET-MAD-S 1.6 (101 atoms): 3,654 s on 4 vCPUs (Intel Xeon)."]}